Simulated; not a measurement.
{"formula": "C8H11Cl2N3O4", "space_group": "P-1", "property": "Bader charges", "method": {"name": "r²SCAN+rVV10, with Bader's analysis of the density", "program": "our DFT code", "known_error": "In our tests on over 100 crystals, our DFT code's and VASP's mean charges of an element differed by 0.01 e in the median, and by about 0.3 e at most, in perchlorates, where our DFT code's match a calculation with all the electrons."}, "notes": ["Sites are numbered by element in the order of the structure's list, and are given only where an element's atoms differ by 0.05 e or more.", "A Bader charge is not an oxidation state: in a salt it's usually smaller, and in an alloy it also counts how the atoms share the space.", "Our own script averages the atoms' charges, and gives any maximum of the density on a bond between two like atoms of a non-metal or metalloid to those atoms.", "The remaining notes are on the crystal's structure and ground state.", "In a crystal of molecules, the gap in r²SCAN+rVV10 was typically 35 to 45% narrower than by G₀W₀ in our tests."], "structure": {"cell": {"a": 6.636, "b": 8.526, "c": 10.945, "alpha": 67.42, "beta": 87.95, "gamma": 87.43}, "sites": [["C", "2i", 0.0148, -0.0063, 0.1818], ["C", "2i", 0.1229, 0.7444, 0.9636], ["C", "2i", 0.1225, 0.7253, 0.334], ["C", "2i", 0.1931, 0.1738, 0.9954], ["C", "2i", 0.1898, 0.0203, 0.1071], ["C", "2i", 0.2848, 0.1922, 0.4092], ["C", "2i", 0.3657, 0.3576, 0.8056], ["C", "2i", 0.4172, 0.1964, 0.2892], ["H", "2i", 0.0598, 0.6318, 0.424], ["H", "2i", 0.145, 0.6711, 0.2588], ["H", "2i", 0.2691, 0.9075, 0.7906], ["H", "2i", 0.2629, 0.7708, 0.3556], ["H", "2i", 0.2598, 0.3548, 0.7328], ["H", "2i", 0.2679, 0.5229, 0.0732], ["H", "2i", 0.3303, 0.4659, 0.8327], ["H", "2i", 0.3189, 0.9334, 0.1304], ["H", "2i", 0.2938, 0.0698, 0.4915], ["H", "2i", 0.4068, 0.6596, 0.9353], ["H", "2i", 0.5192, 0.3629, 0.7673], ["O", "2i", 0.0272, 0.1386, 0.7091], ["O", "2i", 0.3598, 0.2012, 0.9208], ["O", "2i", 0.3866, 0.3138, 0.1798], ["O", "2i", 0.4505, 0.921, 0.6836], ["N", "2i", 0.0433, 0.2886, 0.9596], ["N", "2i", 0.1405, 0.8901, 0.8543], ["N", "2i", 0.2784, 0.6351, 0.9941], ["Cl", "2i", 0.0272, 0.2447, 0.3671], ["Cl", "2i", 0.3866, 0.341, 0.4691]], "relaxed_in": "r²SCAN+rVV10", "starting_structure": "a measured one from the Crystallography Open Database"}, "values": {"mean_charges_e": {"C": 0.89, "H": 0.21, "O": -1.21, "N": -1.35, "Cl": -0.24}, "charges_of_unlike_sites_e": {"C1": 1.13, "C2": 1.76, "C3": 0.41, "C4": 1.26, "C5": 0.07, "C6": 0.2, "C7": 0.42, "C8": 1.83, "H1": 0.07, "H2": 0.07, "H3": 0.56, "H4": 0.07, "H5": 0.06, "H6": 0.52, "H7": 0.07, "H8": 0.12, "H9": 0.18, "H10": 0.52, "H11": 0.05, "O1": -1.16, "O2": -1.16, "O3": -1.28, "O4": -1.26, "N1": -1.31, "N2": -1.38, "N3": -1.35}, "mean_basin_volumes_Å3": {"C": 7.1, "H": 5.1, "O": 15.7, "N": 15.0, "Cl": 30.7}}, "ground_state": {"method": "r²SCAN+rVV10", "program": "our DFT code", "energy_above_hull_meV_per_atom": 266, "magnetic_order": "none"}, "notes_on_the_results": {"notes": ["The remaining notes are on the crystal's structure and ground state.", "Its volume ends 7% smaller than in the measured structure from which it began. The calculation leaves out thermal and zero-point expansion."]}, "run_times": {"this_property": ["Our DFT code, r²SCAN+rVV10 single point with Bader charges (56 atoms, 72 k-points): 47 s on 16 vCPUs (Intel Xeon)."]}}